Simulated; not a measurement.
{"formula": "KAu3TiSe4", "space_group": "P-43m", "property": "spin–orbit splittings at the band edges", "method": {"name": "r²SCAN with spin–orbit coupling", "program": "dft", "known_error": "In our tests on 11 semiconductors with no atom heavier than tellurium, r²SCAN's split-off energies were typically 5% under the measured ones (in Carrier and Wei, arXiv:cond-mat/0403409), while its gaps are usually too narrow, and its spin splittings have had only one test against measurement (Sakano et al., arXiv:1205.3005)."}, "notes": ["The bands, and so the gap, were made self-consistent with spin–orbit coupling, with no atom moved."], "caution": "The crystal's structure or ground state is in some doubt; see the notes after the results.", "values": {"r²SCAN_gap_without_the_coupling_eV": 0.29, "r²SCAN_gap_with_the_coupling_eV": 0.21, "valence_top_at": "R", "conduction_bottom_at": "Γ", "valence_split_off_energy_eV": 0.1, "valence_spin_splitting_meV": 0, "valence_spin_splitting_coefficient_α_eV_Å": "under 0.05", "conduction_spin_splitting_meV": 0, "conduction_spin_splitting_coefficient_α_eV_Å": "under 0.05"}, "structure": {"cell": {"a": 6.26}, "sites": [["K", "1a", 0, 0, 0], ["Au", "3c", 0, 0.5, 0.5], ["Ti", "1b", 0.5, 0.5, 0.5], ["Se", "4e", 0.2769, 0.2769, 0.2769]], "relaxed_in": "r²SCAN+rVV10", "starting_structure": "a calculated one from the Open Quantum Materials Database"}, "ground_state": {"method": "r²SCAN+rVV10", "program": "dft", "energy_above_hull_meV_per_atom": 150, "magnetic_order": "none"}, "notes_on_the_results": {"notes": ["Without the coupling, the valence edge at R is a threefold level. With it, the edge there is twofold, counting spins, and a fourfold level lies 104 meV lower, which is the split-off energy. The coupling has the reverse of its sign in p orbitals, so papers often give this energy a minus sign.", "Without the coupling, the conduction edge isn't a threefold level that lies clear of the other bands, so it gets no split-off energy.", "Spins at the valence edge: the band's two branches lie within 1 meV of each other. Near R they have no splitting that is linear in k, or one with a coefficient under 0.05 eV Å.", "Spins at the conduction edge: the band's two branches lie within 1 meV of each other. Near Γ they have no splitting that is linear in k, or one with a coefficient under 0.05 eV Å.", "The remaining notes are on the crystal's structure and ground state.", "In r²SCAN+rVV10, a gap as narrow as this crystal's is often half the real one, or less."]}, "run_times": {"this_property": ["r²SCAN single point, 2 runs (9 atoms): 11 s (54 k-points) and 24 s (256 k-points) on 4 vCPUs (Intel Xeon).", "r²SCAN single point with band energies, 2 runs (9 atoms, 5×5×5 k-mesh): 13 s (bands at 11 k-points) and 30 s (bands at 36 k-points) on 4 vCPUs (Intel Xeon).", "r²SCAN+SOC single point with band energies (9 atoms, 54 k-points, with a search for the band edges over many further k-points): 45 s on 16 vCPUs (Intel Xeon).", "Together these used 17 vCPU-minutes."]}}